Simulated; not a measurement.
{"material": "amorphous Ti₂₃Ta₂₂Te₅₅ oxide", "nominal_atomic_percent": {"O": 67.85, "Ta": 7.07, "Te": 17.68, "Ti": 7.4}, "how_its_cells_were_made": "The learned potential PET-MAD-S 1.6 cooled 6 melts of about 100 atoms (starting temperature 3200 to 4200 K) at 69 to 93 K/ps, with its pressure corrected to DFT's, to 45% of their starting temperature, and then to 300 K in a few ps. VASP, in r²SCAN+rVV10 without spin, then relaxed each glass's atoms and volume at 0 K. Springs kept the hot anions from pairing. So fast a quench leaves more disorder than a real glass has, and the composition may really crystallise or unmix.", "cell": "Number 2 of 6. One cell's values scatter about the glass's.", "atoms_in_the_cell": {"O": 67, "Ta": 6, "Te": 18, "Ti": 8}, "structure": {"method": "A learned potential's quench, last relaxed in r²SCAN+rVV10 by our DFT code.", "cubic_cell_side_angstrom": 11.23, "positions_angstrom": {"O": [[11.05, 7.54, 2.66], [7.52, 4.77, 11.03], [7.67, 2.95, 4.5], [6.34, 2.7, 1.22], [0.38, 0.21, 0.96], [4.9, 8.54, 2.6], [1.74, 8.67, 9.48], [3.67, 7.74, 7.92], [0.07, 5.41, 5.19], [3.44, 2.61, 0.02], [7.77, 9.51, 7.35], [1.21, 2.7, 1.85], [8.54, 6.57, 3.3], [10.03, 1.74, 2.65], [5.07, 5.95, 9.61], [2.51, 0.65, 2.9], [6.06, 3.17, 9.68], [6.88, 3.28, 7.08], [1.87, 1.35, 6.67], [3.44, 4.3, 8.89], [3.27, 3.05, 5.08], [2.64, 9.41, 3.75], [9.17, 0.41, 8.04], [11.02, 4.94, 1.67], [4.51, 2.76, 7.32], [6.11, 6.57, 4.46], [4.89, 8.76, 5.42], [1.86, 9.43, 1.21], [0.58, 2.62, 10.53], [4.69, 0.46, 0.98], [8.53, 4.24, 2.66], [2.11, 7.36, 5.36], [6.01, 5.1, 2.48], [8.71, 3.15, 8.92], [2.81, 11.04, 10.54], [8.67, 7.23, 10.18], [0.36, 11.16, 9.31], [3.84, 11.17, 5.49], [10.1, 3.61, 6.66], [2.18, 4.89, 0.21], [2.68, 1.89, 9.01], [9.4, 3.41, 0.47], [5.62, 4.06, 4.78], [1.64, 9.77, 6.73], [4.07, 8.21, 10.89], [1.06, 3.75, 8.3], [5.58, 10.74, 8.67], [7.68, 8.79, 4.77], [9.86, 5.7, 7.97], [10.45, 8.0, 5.02], [0.85, 2.55, 4.4], [3.88, 3.36, 2.63], [1.81, 5.9, 3.0], [6.45, 7.02, 0.55], [7.35, 0.54, 5.89], [0.91, 6.76, 7.72], [10.04, 1.06, 5.31], [6.39, 8.16, 9.24], [2.26, 4.72, 6.47], [7.11, 5.39, 8.42], [11.13, 6.19, 10.51], [6.61, 9.88, 0.69], [8.08, 5.33, 5.74], [9.64, 1.32, 10.56], [4.78, 5.41, 6.73], [7.2, 1.0, 10.88], [10.73, 8.96, 10.91]], "Ta": [[7.28, 4.98, 4.0], [10.94, 2.01, 0.97], [1.17, 10.0, 10.63], [7.81, 2.87, 10.49], [5.36, 4.32, 8.27], [0.23, 4.99, 7.08]], "Te": [[7.14, 9.92, 9.13], [1.13, 6.21, 1.19], [5.0, 4.07, 1.28], [8.93, 10.86, 6.3], [1.29, 10.43, 2.69], [4.46, 9.93, 3.94], [2.93, 11.1, 7.13], [4.11, 1.12, 10.23], [9.34, 8.25, 3.52], [3.39, 6.96, 9.66], [10.17, 2.68, 4.37], [6.24, 2.27, 5.59], [6.51, 0.52, 1.34], [10.41, 7.61, 9.54], [10.6, 1.53, 8.93], [3.82, 4.92, 5.11], [9.1, 5.23, 1.16], [6.51, 7.76, 5.84]], "Ti": [[6.97, 6.56, 10.0], [2.05, 7.96, 7.04], [2.18, 3.53, 10.13], [2.33, 2.46, 3.3], [8.55, 4.51, 7.34], [0.73, 6.8, 4.27], [5.47, 8.44, 0.88], [2.67, 2.99, 7.27]]}}, "density": {"method": "The volume that VASP's r²SCAN+rVV10 gave after the learned potential's quench.", "known_error": "It was 4% from the measured density (root mean square) in 45 oxide glasses and dense films.", "g_per_cm3": 5.67}, "thermal_conductivity": {"method": "Calculated by the harmonic theory of Allen and Feldman, in r²SCAN+rVV10 without spin, by our plane-wave PAW DFT code. That relaxed the cell's atoms again at its volume, to 0.003 eV/Å, and found its force constants by perturbation theory, at 500 eV and Γ. They were interpolated to 4×4×4 wavevectors, with the long-ranged forces of the Born charges. A mode's diffusivity sums its couplings to the others by the heat flux, and we gave that sum's delta function a Gaussian's standard deviation of 1.1 meV, which is four spacings of the lower half of the modes. The modes have Bose–Einstein statistics, and the structure is frozen at every temperature. Anharmonicity, the long free paths of sound waves, any electrons' heat and a film's interfaces are left out.", "known_error": "It usually reads low, and it failed its check on films. For about 55 bulk oxide glasses at room temperature, it gave a median 0.8 of the measured value, and 0.65 to 1.1 for eight in ten. About a quarter of those were measured as diffusivities, which we multiplied by our own heat capacities. For 19 oxide and nitride films the median was 0.8 too, but that range was 0.5 to 1.6, and it predicted the changes between one laboratory's films no better than assuming none. In–Zn and In–Ga–Zn oxides read 0.45 to 0.75, and no oxide of Hf or Zr could be checked. Other temperatures are nearly unchecked, and the cold values can be much lower still, as Si₃N₄'s was at 100 K.", "cautions": ["Some of these results are doubtful; see the notes after them."], "at_300_k_w_per_m_k": 0.623, "along_x_y_and_z_at_300_k_w_per_m_k": [0.667, 0.541, 0.662], "by_temperature_w_per_m_k": {"100 K": 0.321, "150 K": 0.433, "200 K": 0.516, "250 K": 0.577, "300 K": 0.623, "400 K": 0.682, "500 K": 0.717, "600 K": 0.738}, "notes_on_the_results": {"cautions": ["In this cell, some interpolated modes away from Γ are imaginary, and are left out."]}}, "dielectric_response": {"method": "Perturbation theory in r²SCAN+rVV10 by our DFT code, on a shifted 2×2×2 mesh, with the ions' part from the harmonic modes at Γ. One soft mode can dominate that part in a cell.", "known_error": "These weren't themselves checked against measurements. In 356 oxide cells both constants were a median 2% above those of a method in VASP, whose static constant erred by about 25% against measured oxides. That one was 1.6 to 1.8 times too high for five of nine films with much La or Zr, and only 0.4 to 0.6 of the four highest measured constants, those of Nb₂O₅, SrTa₂O₆, LaLuO₃ and a bismuth borate.", "electronic_dielectric_constant": 4.78, "static_dielectric_constant": 24.2, "mean_born_charges_e": {"O": -2.42, "Ta": 6.55, "Te": 4.51, "Ti": 5.23}}, "run_times": ["r²SCAN+rVV10 relaxation, perturbation theory with a field and Allen–Feldman sums in our DFT code (99 atoms): 637 s on 16 vCPUs (AMD EPYC)."]}